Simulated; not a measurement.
{"formula": "Sc3InGa2", "space_group": "P4/mmm", "property": "electric field gradients and quadrupole couplings", "method": {"name": "r²SCAN", "program": "dft", "known_error": "In our tests on 74 crystals, none a known magnet or with a U, 83 quadrupole couplings lay typically 10% from the measured ones, but small ones can be far off, and in four salts with nearly degenerate d orbitals Fe's Mössbauer splittings were mostly 1.6 to 3 times too large."}, "notes": ["The gradients are for atoms at rest. Vzz is the tensor's principal value of largest size. A coupling is the size of eQVzz/h, for the isotope's tabulated quadrupole moment Q (Stone, IAEA, INDC(NDS)-0833, 2021). A site's number counts its element's sites in the structure's order.", "Spin–orbit coupling is left out, which can move the gradients at and beside In. In our tests it moved some heavy elements' by next to nothing, and Bi's in Bi₂Se₃ by over half.", "The gradients are those of the magnetic state, whose order, uneven filling of the orbitals or slight distortion can give a site a gradient or an asymmetry that the structure's symmetry forbids. Where it makes a site's atoms differ, the largest is given. An NQR line leaves out the hyperfine field of that order, which would split it."], "caution": "Some of these results are doubtful; see the notes after them.", "values": {"sites": {"Sc1": {"Vzz_1e21_V_per_m2": null}, "Sc2": {"Vzz_1e21_V_per_m2": 0.61, "asymmetry": 0.0, "isotope": "45Sc", "quadrupole_coupling_size_MHz": 3.24, "highest_NQR_line_MHz": 0.695}, "In": {"Vzz_1e21_V_per_m2": -12.0, "asymmetry": 0.0, "isotope": "115In", "quadrupole_coupling_size_MHz": 224, "highest_NQR_line_MHz": 37.3}, "Ga": {"Vzz_1e21_V_per_m2": -8.57, "asymmetry": 0.0, "Vzz_axis": "along c", "isotope": "69Ga", "quadrupole_coupling_size_MHz": 35.5, "highest_NQR_line_MHz": 17.7}}}, "structure": {"cell": {"a": 3.112, "c": 12.273}, "sites": [["Sc", "1a", 0, 0, 0], ["Sc", "2g", 0, 0, 0.3149], ["In", "1d", 0.5, 0.5, 0.5], ["Ga", "2h", 0.5, 0.5, 0.1592]], "relaxed_in": "r²SCAN", "starting_structure": "a calculated one from the Alexandria database"}, "ground_state": {"method": "r²SCAN", "program": "dft", "energy_above_hull_meV_per_atom": 35, "magnetic_order": "antiferromagnetic", "kind_of_order_is_decided_in_this_method": false}, "notes_on_the_results": {"notes": ["In 10²¹ V/m², Vzz comes out as −0.04 (asymmetry 0.00) at Sc1. That isn't given as a value, since it changes much with the k-points.", "By Löwdin's projections, Ga's p orbital along the axis of Vzz holds 1.01 electrons, and the two across it 0.77 each on average. These counts move charge from anions to cations, so they compare only between sites with like neighbours, and to about 0.03 electron. In our tests such counts followed large changes of a gradient, but not always those of about 10%.", "At Sc2 and In, a coarser mesh of k-points may change the gradient by up to a quarter, or by 0.04 × 10²¹ V/m² where it is small.", "The remaining notes are on the crystal's structure and ground state.", "The magnetic order is undecided, since the lowest states are too close to rank with confidence. DFT often gives a metal weak moments that the real one lacks, so this one's may not be real."]}, "run_times": {"this_property": ["r²SCAN single point with electric field gradients, 2 runs (12 atoms, spin-polarised): 18 s (484 k-points) and 25 s (800 k-points) on 16 vCPUs (AMD EPYC).", "r²SCAN single point (12 atoms, 392 k-points, spin-polarised): 35 s on 16 vCPUs (Intel Xeon).", "Together these used 21 vCPU-minutes."]}}